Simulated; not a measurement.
{"formula": "CrAu8Zn2", "space_group": "C2/m", "property": "electric field gradients and quadrupole couplings", "method": {"name": "r²SCAN", "program": "dft", "known_error": "In our tests on 74 crystals, none a known magnet or with a U, 83 quadrupole couplings lay typically 10% from the measured ones, but small ones can be far off, and in four salts with nearly degenerate d orbitals Fe's Mössbauer splittings were mostly 1.6 to 3 times too large."}, "notes": ["Spin–orbit coupling is left out, which can move the gradients at and beside Au. In our tests it moved some heavy elements' by next to nothing, and Bi's in Bi₂Se₃ by over half.", "The gradients are those of the magnetic state, whose order, uneven filling of the orbitals or slight distortion can give a site a gradient or an asymmetry that the structure's symmetry forbids. An NQR line leaves out the hyperfine field of that order, which would split it.", "The remaining notes are on the crystal's structure and ground state.", "r²SCAN puts the magnetic metals Cr, Fe and Co too low in energy beside many of their compounds, so one that has been made can seem unstable, most of all where that element is among its competing phases.", "r²SCAN can give a metal moments that are too large, or that the real one lacks, and can choose the wrong order."], "caution": "Some of these results are doubtful; see the notes after them.", "structure": {"cell": {"a": 14.447, "b": 4.075, "c": 6.597, "beta": 108.91}, "sites": [["Cr", "2a", 0, 0, 0], ["Au", "4i", 0.1033, 0, 0.4593], ["Au", "4i", 0.178, 0, 0.9196], ["Au", "4i", 0.354, 0, 0.7947], ["Au", "4i", 0.4584, 0, 0.2691], ["Zn", "4i", 0.2794, 0, 0.3469]], "relaxed_in": "r²SCAN", "starting_structure": "a calculated one from the Alexandria database"}, "values": {"sites": null}, "ground_state": {"method": "r²SCAN", "program": "dft", "energy_above_hull_meV_per_atom": 14, "magnetic_order": "ferromagnetic", "kind_of_order_is_decided_in_this_method": false}, "notes_on_the_results": {"notes": ["The gradients are for atoms at rest. Vzz is the tensor's principal value of largest size, in 10²¹ V/m², and η its asymmetry. C_Q is the size of eQVzz/h, for ¹⁹⁷Au, which has spin 3/2 and Q = +547 mb (Stone, IAEA, INDC(NDS)-0833, 2021). A site's number counts its element's sites in the structure's order. None is given as a value, since a gradient at Au didn't settle.", "At Au1, Vzz = +9.23 at 56° to its shortest bond (to Zn) and η = 0.21, so ¹⁹⁷Au has C_Q = 122 MHz and its NQR line at 61.5 MHz.", "The gradient at Au2 didn't settle, since its Vzz of about +1.23 changes by 0.33 on a coarser mesh of k-points.", "At Au3, Vzz = +11.2 at 51° to its shortest bond (to Zn) and η = 0.62, so ¹⁹⁷Au has C_Q = 148 MHz and its NQR line at 78.7 MHz.", "At Au4, Vzz = +4.07 at 42° to its shortest bond (to Zn) and η = 0.43, so ¹⁹⁷Au has C_Q = 53.8 MHz and its NQR line at 27.7 MHz.", "By Löwdin's projections, Au1's d orbitals hold 9.77 electrons, and dxy + dx²−y² − (dxz + dyz)/2 − dz² is −0.01, with z along the axis of Vzz; Au3's d orbitals hold 9.76 electrons, and dxy + dx²−y² − (dxz + dyz)/2 − dz² is −0.01, with z along the axis of Vzz; Au4's d orbitals hold 9.76 electrons, and dxy + dx²−y² − (dxz + dyz)/2 − dz² is −0.01, with z along the axis of Vzz. These counts move charge from anions to cations, so they compare only between sites with like neighbours, and to about 0.03 electron. A positive imbalance makes Vzz more positive, but uneven p orbitals, which aren't counted, often outweigh it.", "Vzz at other sites: Cr −0.64, Zn +1.96.", "At another element's site that isn't called unsure, a coarser mesh of k-points may change the gradient by up to a quarter, or by 0.04 × 10²¹ V/m² where it is small.", "The remaining notes are on the crystal's structure and ground state.", "The magnetic order is undecided, since the lowest states are too close to rank with confidence."]}, "run_times": {"this_property": ["r²SCAN single point with electric field gradients, 2 runs (11 atoms, spin-polarised, 800 eV cutoff): 2.4 min (512 k-points) and 3.5 min (1,024 k-points) on 16 vCPUs (Intel Xeon).", "r²SCAN single point (11 atoms, 512 k-points, spin-polarised): 66 s on 16 vCPUs (Intel Xeon).", "Together these used 1.9 vCPU-hours."]}}